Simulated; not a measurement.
{"formula": "Cs4Zn3F10", "space_group": "Cmce", "property": "lattice thermal conductivity", "of": {"temperature_K": 600}, "method": {"name": "the phonons' Boltzmann equation with three-phonon, four-phonon and isotope scattering, and wave-like tunnelling between branches, on forces from r²SCAN", "program": "The DFT code, phono3py 4.13 and FourPhonon 1.3, with our own scripts for the force constants", "known_error": "In our tests near 300 K, some in PBEsol, crystals that were too anharmonic for this method or had imaginary modes came out at 0.3 to 4 times the measured value."}, "notes": ["An element's sites are numbered in the order in which the structure lists them.", "Wavevectors q are in the reciprocal axes of the conventional cell.", "The remaining notes are on the crystal's structure and ground state.", "The gap of a halide in r²SCAN is typically 25 to 35% too narrow, by our tests."], "caution": "Some of these results are doubtful; see the notes after them.", "values": {"conductivity_W_per_m_K": null}, "structure": {"cell": {"a": 6.199, "b": 14.524, "c": 13.796}, "sites": [["Cs", "8f", 0, 0.0446, 0.3612], ["Cs", "8f", 0, 0.2442, 0.1091], ["Zn", "4a", 0, 0, 0], ["Zn", "8f", 0, 0.1208, 0.8444], ["F", "8e", 0.25, 0.3873, 0.25], ["F", "8f", 0, 0.0247, 0.145], ["F", "8f", 0, 0.2467, 0.352], ["F", "16g", 0.2143, 0.0995, 0.9626]], "relaxed_in": "r²SCAN", "starting_structure": "a measured one from the Crystallography Open Database"}, "ground_state": {"method": "r²SCAN", "program": "dft", "energy_above_hull_meV_per_atom": 0, "magnetic_order": "none"}, "notes_on_the_results": {"notes": ["The conductivity isn't settled, since in displacements as large as thermal motion's at 600 K the cubic forces are 40.2% of the harmonic ones, and we trust force constants of the lattice at rest only up to 30%. The fitted force constants give no imaginary phonon.", "Its phonons' widths are on average 20.8% of their frequencies, counting none as over 100%, where we trust this perturbation theory only up to 8%. Without four-phonon scattering, whose calculated rates are unsure once they are so high, the mean width would be 12.5%. The solution itself came to 0.54 W/(m K), as a mean over directions. That and the figures below may be far off, and count as no values. In our tests, crystals that were too anharmonic mostly came out at 0.4 to 0.9 times their measured conductivities, but CuI at 4 times. The force constants were fitted to the forces in 44 randomly displaced supercells, with Born charges found by perturbation theory with r²SCAN.", "By direction, the solution came to 0.58 W/(m K) along a, 0.48 along b and 0.57 along c.", "The heat capacity is 2.21 MJ/(m³ K). In displacements as large as classical thermal motion's, the cubic forces are 40% of the harmonic ones. The strongest bonds set that figure, which says little of a loosely held atom. Over all the modes, most of which carry little heat, the phonons' widths are on average 20.8% of their frequencies, and would be 12.5% without four-phonon scattering. Four-phonon collisions make 28% of the scattering of those that carry the heat.", "Half of the heat is carried by phonons below 29 cm⁻¹, and nine tenths below 175, in a spectrum that reaches 478. Half is carried by free paths of over 4.9 nm, in modes that hold 0.51% of the heat capacity. Half is carried by phonons that are faster than 1.6 km/s, and half by those that live longer than 2.4 ps. These medians follow whichever modes still carry the heat, so more scattering can raise them.", "By frequency, in steps of 50 cm⁻¹ from zero, the shares of the heat are 72, 14, 3, 3, 3 and 2%, with 3% above 300. By branch, counted from the lowest at each wavevector, the first 6 carry 21, 25, 15, 4, 5 and 1%, and the other 96 together 29%.", "These are the 8 modes with the largest shares of the heat on this mesh of 162 wavevectors, each with its number of equivalent wavevectors, its frequency, speed and lifetime, and their joint share: branch 3 at q = (1/9, 0, 0), ×2, 21 cm⁻¹, 3.5 km/s, 9.8 ps, 7.2%; branch 3 at q = (1/9, 1/3, 0), ×4, 32 cm⁻¹, 3.0 km/s, 2.7 ps, 3.4%; branch 1 at q = (0, 1/3, 0), ×2, 12 cm⁻¹, 1.6 km/s, 15 ps, 3.3%; branch 1 at q = (1/9, 0, 0), ×2, 10 cm⁻¹, 1.7 km/s, 19 ps, 3.2%; branch 2 at q = (1/9, 0, 0), ×2, 11 cm⁻¹, 1.8 km/s, 15 ps, 3.1%; branch 2 at q = (0, 0, 1/3), ×2, 15 cm⁻¹, 1.8 km/s, 8.7 ps, 2.9%; branch 2 at q = (1/9, 1/3, 0), ×4, 18 cm⁻¹, 1.8 km/s, 5.5 ps, 2.6%; branch 2 at q = (1/9, 0, 1/3), ×4, 19 cm⁻¹, 1.8 km/s, 5.2 ps, 2.4%. The modes nearest Γ also stand for the longer waves that the mesh misses, so their shares, and those of the lowest frequencies, depend on the mesh. The four-phonon rates are sampled at random, so the lifetime and share of a mode that is scattered mostly that way can be far off.", "It would be 16% higher without four-phonon scattering, the same with one isotope of each element, and the same by relaxation times. Tunnelling between modes gives 65% of it, or 0.35 W/(m K), which is left out of the shares of the heat above. Our own correction for the longest sound waves, which phono3py's mesh samples poorly, gives 6% of the conductivity. In grains of 100 nm, whose walls scatter every phonon, it is 0.53 W/(m K), or 98% as much. That includes 0.36 W/(m K) of tunnelling, which was calculated again with the walls' scattering added to the modes' widths. Of the heat in those grains, tunnelling aside, half is carried below 31 cm⁻¹ and nine tenths below 189, and the lowest three branches carry 58%. With tunnelling, the conductivity within such a grain is 0.56 W/(m K) along a, 0.47 along b and 0.56 along c. Tunnelling isn't calculated again for the mean values without four-phonon scattering and with one isotope of each element, but is held at 0.35 W/(m K).", "By the fitted force constants, the lowest optical mode at Γ is 34 cm⁻¹, moving the atoms mostly along b, with 64% of its kinetic energy on Cs (33% on Cs2 and 32% on Cs1), 19% on F (10% on F4) and 17% on Zn (11% on Zn1); and the lowest mode of the waves that double the cell, at q = (0, 0, 1/2), is 20 cm⁻¹, moving the atoms mostly along b, with 60% of its kinetic energy on Cs (32% on Cs2 and 28% on Cs1), 20% on F and 20% on Zn (13% on Zn2). Under 40 cm⁻¹ the fit can be off by tens of cm⁻¹, and can hide a weak instability. A mode can be low because its atoms are heavy, so these shares needn't show which atom is held most loosely.", "At 600 K its phonons are strongly damped. Heat then also shifts their frequencies, which is left out, and can change the value by a third or more.", "A separate calculation of its harmonic spectrum, by frozen waves, found no imaginary mode at its own wavevectors."]}, "run_times": {"this_property": ["Drawing of randomly displaced supercells: 2 s on 4 vCPUs (AMD EPYC).", "r²SCAN single point, 46 runs: from 7 s (102 atoms, 2 k-points) to 52 s (170 atoms, 4 k-points) on 16 vCPUs, summing to 15 min.", "r²SCAN single point, 2 runs (102 atoms, 1 k-point): 21 to 29 s each on 4 vCPUs (AMD EPYC).", "r²SCAN DFPT permittivity and Born charges with their ground state (34 atoms, 16 k-points, further k-points of its own for the field's response): 28 s on 16 vCPUs (AMD EPYC).", "phono3py and FourPhonon, phonon Boltzmann transport with three-phonon scattering and randomly sampled four-phonon processes, after a fit of force constants to given forces (34 atoms, 162 three-phonon q-points): 11 min on 16 vCPUs (AMD EPYC).", "Together these used 7.3 vCPU-hours."]}}